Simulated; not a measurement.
{"formula": "Sr3Te2S", "space_group": "I4/mmm", "property": "point defect", "of": {"defect": "I on Te's site"}, "method": {"name": "r²SCAN+rVV10 supercell at one k-point, searched from several starting structures in PBEsol, corrected for its size, and set against HSE06's band edges", "program": "VASP 6.6.1, with our DFT code for the band edges and the permittivity, and pydefect 0.10.1 for the correction"}, "notes": ["Charges from +1 to −1 were calculated, in a supercell of 54 atoms whose images lie 13.7 Å apart. There, at one mean-value k-point, away from Γ, VASP relaxed ten defect structures with PBEsol, and then, with r²SCAN+rVV10, the best at each charge that the defect held. A relaxation stops, often at its first step in the second functional, once it is predicted to gain under 4 meV more in the first or 8 meV in the second, and that gain is counted. One that runs out of steps may have up to 50 meV left. The size correction (after Kumagai and Oba) uses a static permittivity of 10.3 to 15.3 by axis.", "The remaining notes are on the crystal's structure and ground state.", "The gap in r²SCAN+rVV10 is typically 20 to 30% too narrow, by our tests.", "With spin–orbit coupling a gap in r²SCAN+rVV10 is usually too narrow, so it needn't be nearer the real one than the gap without."], "caution": "Some of these results are doubtful; see the notes after them.", "values": {"host_band_gap_eV": 2.5, "stable_charges": [1, 0], "further_charges_may_be_stable": true, "transition_levels": [{"charges": "+1/0", "above_valence_band_eV": 2.48, "below_conduction_band_eV": 0.03, "kind": "shallow donor"}], "formation_energy_with_fermi_level_at_valence_band_top_eV": {"+1": -2.44, "0": 0.03}, "formation_energy_with_fermi_level_in_mid_gap_eV": -1.19, "growth_for_these_energies": {"favours_the_defect": "most", "chemical_potentials_from_elements_at_0_K_eV": {"I": -2.92, "Te": -4.08}, "in_equilibrium_with": ["the phases into which the crystal would decompose, in its place", "elemental Sr", "solid SrTe from the Materials Project", "solid SrI₂ from the Materials Project"]}}, "structure": {"cell": {"a": 4.589, "c": 19.305}, "sites": [["Sr", "2a", 0, 0, 0], ["Sr", "4e", 0, 0, 0.3433], ["Te", "4e", 0, 0, 0.168], ["S", "2b", 0, 0, 0.5]], "relaxed_in": "r²SCAN+rVV10", "starting_structure": "a calculated one from the Alexandria database"}, "ground_state": {"method": "r²SCAN+rVV10", "program": "our DFT code", "energy_above_hull_meV_per_atom": 64, "magnetic_order": "none"}, "notes_on_the_results": {"notes": ["Aligned by the mean electrostatic potential, HSE06's valence-band top lies 0.28 eV below r²SCAN+rVV10's, and its conduction-band bottom 0.15 eV above r²SCAN+rVV10's, whose gap is 2.07 eV with the supercell's settings. These values leave out spin–orbit coupling, which narrows the ground state's gap by 0.26 eV. Unless it is said below, a deep level stays put while those edges move, so its depth changes by that edge's shift.", "The level (+1/0) is shallow: no deeper state of its electron was found by a search that began in PBEsol, and a hydrogen-like model with a calculated band mass of 0.36 free-electron masses binds it by roughly 0.027 eV.", "At a charge of +1, it has 6 Sr at 3.35 to 3.52 Å, where Te had 6 Sr at 3.24 to 3.38 Å.", "These energies put the crystal 64 meV per atom above its competing phases of other formulas, so it is taken as level with them, which narrows the chemical potentials' range or fixes them.", "At a charge of −1 the extra electrons spread widely from each of the search's usual starting structures that settled in PBEsol, whose conduction band lies too low. So four distorted starting structures were relaxed again at a k-point where that band lies 0.25 eV higher. None gave a settled structure with those electrons localised in the gap. A DX centre isn't ruled out.", "I₂ is taken as no richer than at 1000 K and 1 bar, and all else is at 0 K. With the Fermi level less than 2.44 eV above the valence-band top its energy is below zero, so it would form until it had pushed the Fermi level back. No growth is in equilibrium with so unstable a crystal. Its own atoms' chemical potentials are on average 0.06 eV higher than those that are used, and one element's may be many times that, which would shift the formation energies, but not the levels.", "Only the nearest neighbours are listed, so longer bonds may be left out. HSE06 often makes so wide a gap too narrow, by a few tenths of an eV or, in the widest, by over 2 eV, so levels may lie further from one edge or both than is given, and one just inside the true gap may be missed. The edges' error also passes into the formation energies of charged states, and of those with a shallow or localised carrier."], "on_the_method": {"known_error": "Twenty donors' levels were 0.15 eV from measured ones on average, but the seven deeper than 0.1 eV were 0.4 off and the worst 1.4; formation energies were 0.5 eV off for Schottky and Frenkel pairs, nearly all in halides, and a like calculation of neutral oxygen vacancies was 0.8 eV off."}}, "run_times": {"this_property": ["Our DFT code, r²SCAN single point, 2 runs (6 atoms): 5 s (75 k-points) and 7 s (243 k-points) on 4 vCPUs (AMD EPYC).", "Our DFT code, r²SCAN single point with band energies, 4 runs (6 atoms): from 5 s (75 k-points, bands at 6 k-points) to 10 s (75 k-points, bands at 50 k-points) on 4 vCPUs, summing to 30 s.", "Our DFT code, HSE06 single point with band energies (6 atoms, 75 k-points, bands at 3 k-points): 66 s on 16 vCPUs (Intel Xeon).", "Our DFT code, r²SCAN DFPT Γ-point phonons, permittivity and Born charges with their ground state (6 atoms, 72 k-points, further k-points of its own for the field's response): 26 s on 16 vCPUs (Intel Xeon).", "pydefect, finite-size charge corrections, 9 runs: 2 to 3 s each on 4 vCPUs (AMD EPYC), summing to 23 s.", "Its runs, timed or not, include those on the perfect crystal, and any on an element, but not those behind its hull of competing phases."]}}